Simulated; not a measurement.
{"material": "amorphous SiO₂/largely crystalline HfO₂ with an oxide layer of 75% Sm and 25% Zr", "family": "dipole layers between amorphous silica and largely crystalline hafnia", "design": {"dopant": "Zr", "codopant": "Sm", "share": 75}, "added_cations_1e14_per_cm2": {"Sm": 5.44, "Zr": 1.81}, "method": "Learned potentials made this structure. NEP89 quenched the two films, and PET-MAD relaxed them, and then, with every mass set to 25 u, melted the middle of the stack at 5000 K, held it at 3200 K for 4.5 ps, cooled it to 1400 K in 9 ps and then to 100 K, and relaxed it. r²SCAN in our DFT code at 500 eV (PAW, Γ point, dipole correction) then relaxed it for up to 12 steps, towards 0.12 eV/Å. Atoms tagged 0 stayed where the potentials put them, and those tagged 2 moved as one body. The undoped stacks' and crystalline oxides' values were calculated beforehand in our DFT code, with the same PAW files. A threshold shift is the vacuum step of a blank, which is the same stack with a layer of HfO₂, less this stack's. The learned potential is poor for open 4f shells, so it melted Y in place of Sm, and only the DFT relaxation tells the two apart. There Sm is trivalent, with its 4f electrons held in the core, so their levels are left out of the gap.", "check_against_measurements": "This method missed its check: for six elements, differences between mean shifts were 0.32 V off, where 0.25 was allowed and predicting no change gives 0.44. That supports a large change's direction, and not its size. The other quantities are unchecked. No measured shift was compared for Sm. No measured shift was compared for Zr.", "limits": "There is no silicon channel, gate metal or fixed charge, and the layer was put at the interface by hand. The potentials have no explicit long-range electrostatics. PET-MAD's energies favour large dipoles more than r²SCAN's do, so it probably exaggerates differences between layers. The slab's free faces can set its gap. The melt's height is fixed by an assumed volume for each oxide, which the added thickness mostly repeats.", "note": "This is one small glass. Its step scatters from glass to glass by 0.6 to 1.2 V, depending on the layer, so only the mean of many is a prediction. A state's shares are as our DFT code divides it among the atoms, and another division would give other shares.", "caution": "Some of these results are doubtful; see the notes after them.", "zero_of_the_shifts": "The blank only adds HfO₂ to HfO₂, which should shift nothing, yet its vacuum step lies 0.26 ± 0.05 V from that of the stack with no layer, for an unknown cause. So the zero of these shifts is unsure by about that much, and those from the blank were mostly more negative than the measured ones.", "threshold_shift_of_all_cells_V": {"mean": -0.406, "standard_error": 0.067, "cells": 128, "mean_from_the_stack_with_no_layer": -0.142}, "r2SCAN": {"vacuum_step_hafnia_less_silica_eV": -0.163, "slab_gap_eV": 4.151, "highest_filled_state_shares": {"O": 0.95, "Si": 0.01, "Hf": 0.03, "Sm": 0.01, "Zr": 0.0}, "lowest_empty_state_shares": {"O": 0.64, "Si": 0.32, "Hf": 0.01, "Sm": 0.03, "Zr": 0.0}, "threshold_shift_V": -1.659, "largest_force_left_eV_per_angstrom": 0.103, "dopants": {"Sm": {"effective_coordination_number": 5.74, "oxygen_bond_angstrom": 2.316, "share_of_its_oxygens_on_Si": 0.33, "share_of_its_oxygens_on_Hf": 0.76}, "Zr": {"effective_coordination_number": 6.08, "oxygen_bond_angstrom": 2.109, "share_of_its_oxygens_on_Si": 0.23, "share_of_its_oxygens_on_Hf": 0.77}}, "Si_O_Si_bridges": 42, "oxygens_on_one_Si": 12, "O_O_bonds": 0}, "structure_from_the_learned_potentials": {"cell_angstrom": [10.5, 10.5, 29.0], "elements": "O O Si O O O O O O Si Si Si Si O O Si O Si O O O Si Si O O Si O O Si O O O O Si O Si Si O O Si O O O O O O O O Si O O O Si O O O O Si Si Si Si O Si Si O O O O O Si O O Hf O O Hf O Hf Hf O O O Hf Hf O O Hf O Hf O Hf O O O Hf O Hf O O O O O Hf O O O O O O O O O O O O O O O O Hf O O Hf Hf O O O Hf O O Hf Hf O O O Hf O O Hf Hf O Hf Hf Hf O Sm O O Sm O Zr Sm O O O Sm O O Sm O O Sm Zr O O", "tags": "110010010100100011101110111010101001111001101001011001010110000100111010212121212121211122222212111112212222111211112111111211222211222212212122111111111111111111111", "positions_angstrom": [[1.224, 2.426, 10.258], [4.559, 8.353, 9.77], [0.344, 5.976, 6.05], [9.718, 9.804, 5.238], [3.235, 1.316, 11.581], [4.152, 6.838, 7.736], [7.251, 0.693, 5.122], [6.055, 7.364, 11.971], [0.529, 8.757, 7.357], [4.64, 7.889, 11.325], [0.458, 9.596, 8.729], [3.5, 6.407, 6.309], [4.171, 4.97, 11.609], [6.832, 5.11, 6.6], [0.654, 3.058, 7.781], [5.507, 4.121, 6.468], [7.075, 0.158, 9.526], [9.329, 8.045, 10.784], [7.412, 5.062, 8.951], [6.113, 8.684, 7.742], [10.229, 0.053, 11.969], [6.144, 4.006, 9.241], [8.679, 10.258, 12.456], [4.323, 5.068, 5.853], [8.807, 6.567, 10.599], [0.923, 9.496, 11.604], [2.93, 3.976, 11.381], [5.189, 3.599, 7.976], [0.261, 2.06, 9.05], [5.562, 2.706, 5.596], [3.697, 6.546, 11.513], [8.28, 10.356, 7.326], [5.904, 9.296, 15.197], [6.818, 10.139, 8.009], [4.544, 0.043, 5.206], [2.16, 2.549, 11.562], [3.498, 0.051, 12.603], [4.823, 6.751, 14.513], [9.626, 8.917, 9.418], [5.759, 1.071, 5.759], [3.595, 9.379, 7.357], [3.024, 5.675, 15.788], [6.788, 2.755, 10.051], [9.48, 6.137, 6.979], [4.311, 7.705, 16.935], [8.721, 3.647, 7.33], [3.735, 7.748, 5.347], [1.494, 9.561, 10.045], [0.486, 8.895, 5.723], [9.212, 1.95, 9.582], [8.229, 8.933, 11.602], [1.92, 6.02, 6.527], [4.563, 8.34, 8.161], [7.906, 1.082, 11.803], [1.916, 9.595, 5.278], [5.317, 4.851, 10.371], [0.292, 7.362, 5.153], [3.62, 7.216, 15.54], [7.788, 1.454, 10.223], [8.717, 0.44, 5.854], [3.476, 9.358, 5.728], [0.119, 4.393, 5.571], [10.071, 3.192, 6.565], [0.958, 2.54, 14.48], [9.642, 1.796, 5.853], [0.574, 0.648, 8.353], [2.043, 9.812, 12.716], [0.221, 8.032, 11.676], [4.418, 9.285, 12.125], [8.234, 5.179, 7.467], [8.375, 9.852, 13.978], [5.866, 0.78, 7.356], [6.62, 5.983, 22.351], [6.807, 1.118, 16.009], [4.871, 7.096, 22.06], [6.499, 7.694, 14.125], [6.618, 4.61, 23.823], [4.982, 4.44, 19.754], [1.372, 3.319, 23.451], [4.83, 0.326, 18.06], [3.122, 4.61, 23.822], [6.605, 0.212, 20.267], [8.371, 8.569, 23.447], [4.868, 0.424, 15.762], [1.373, 9.824, 21.864], [3.014, 8.582, 20.058], [8.434, 4.621, 19.589], [2.981, 0.427, 16.382], [3.119, 5.983, 22.348], [3.12, 9.86, 23.823], [10.121, 0.736, 22.347], [10.12, 4.612, 23.824], [3.121, 2.169, 23.878], [6.621, 7.419, 23.876], [10.336, 7.196, 18.041], [1.372, 4.574, 21.867], [10.088, 1.939, 18.422], [8.301, 6.034, 18.053], [4.916, 5.574, 18.135], [7.454, 8.765, 18.281], [7.216, 7.206, 15.985], [8.369, 4.574, 21.868], [8.371, 3.319, 23.451], [10.07, 5.813, 20.034], [10.121, 2.171, 23.875], [3.12, 7.419, 23.873], [4.871, 1.848, 22.06], [10.121, 7.422, 23.875], [10.096, 0.58, 20.185], [9.886, 8.708, 16.728], [10.382, 6.05, 16.294], [8.369, 9.824, 21.863], [8.724, 3.396, 17.599], [3.095, 0.592, 20.058], [1.598, 5.856, 18.141], [4.641, 2.504, 16.675], [8.37, 7.099, 22.059], [3.248, 5.748, 20.24], [6.705, 5.719, 20.19], [6.782, 2.665, 17.23], [1.242, 3.12, 17.735], [6.565, 3.283, 19.182], [8.388, 9.911, 19.659], [6.62, 0.733, 22.35], [2.523, 8.228, 15.041], [3.456, 3.199, 19.304], [10.12, 9.862, 23.817], [1.372, 8.569, 23.447], [4.87, 9.821, 21.866], [1.372, 1.851, 22.06], [6.463, 7.01, 17.943], [3.133, 1.561, 18.099], [4.872, 4.572, 21.865], [6.621, 2.169, 23.876], [6.621, 9.86, 23.822], [4.871, 8.567, 23.449], [1.629, 8.344, 18.023], [8.37, 1.85, 22.059], [3.12, 0.734, 22.351], [3.294, 7.128, 18.683], [1.37, 7.099, 22.058], [4.809, 9.8, 19.778], [10.12, 5.984, 22.351], [4.872, 3.318, 23.449], [1.202, 0.585, 18.182], [1.252, 9.723, 15.965], [1.207, 2.547, 12.859], [10.004, 8.564, 19.6], [8.009, 9.727, 16.218], [5.218, 7.933, 19.269], [1.293, 9.658, 19.689], [4.508, 4.165, 15.045], [7.776, 6.105, 13.67], [2.36, 3.244, 15.074], [9.96, 3.208, 19.9], [8.485, 5.249, 15.644], [0.516, 1.122, 15.071], [8.534, 0.694, 18.046], [7.29, 5.597, 11.658], [4.153, 0.697, 13.912], [6.599, 4.141, 15.916], [1.451, 4.345, 19.715], [1.318, 4.652, 16.333], [5.04, 4.54, 12.889], [10.416, 3.747, 14.986]]}, "structure_after_r2SCAN": {"cell_angstrom": [10.5, 10.5, 29.0], "elements": "O O Si O O O O O O Si Si Si Si O O Si O Si O O O Si Si O O Si O O Si O O O O Si O Si Si O O Si O O O O O O O O Si O O O Si O O O O Si Si Si Si O Si Si O O O O O Si O O Hf O O Hf O Hf Hf O O O Hf Hf O O Hf O Hf O Hf O O O Hf O Hf O O O O O Hf O O O O O O O O O O O O O O O O Hf O O Hf Hf O O O Hf O O Hf Hf O O O Hf O O Hf Hf O Hf Hf Hf O Sm O O Sm O Zr Sm O O O Sm O O Sm O O Sm Zr O O", "tags": "110010010100100011101110111010101001111001101001011001010110000100111010212121212121211122222212111112212222111211112111111211222211222212212122111111111111111111111", "positions_angstrom": [[1.211, 2.509, 10.244], [4.533, 8.444, 9.746], [0.344, 5.976, 6.05], [9.718, 9.804, 5.238], [3.314, 1.481, 11.408], [4.152, 6.838, 7.736], [7.251, 0.693, 5.122], [6.154, 7.551, 11.838], [0.529, 8.757, 7.357], [4.704, 8.039, 11.309], [0.458, 9.596, 8.729], [3.5, 6.407, 6.309], [4.219, 5.14, 11.508], [6.832, 5.11, 6.6], [0.654, 3.058, 7.781], [5.507, 4.121, 6.468], [7.07, 0.201, 9.51], [9.446, 8.043, 10.801], [7.442, 5.101, 8.939], [6.113, 8.684, 7.742], [10.284, 0.163, 11.838], [6.144, 4.071, 9.22], [8.756, 10.333, 12.318], [4.323, 5.068, 5.853], [9.0, 6.554, 10.587], [1.014, 9.612, 11.555], [2.992, 4.14, 11.248], [5.189, 3.599, 7.976], [0.269, 2.07, 9.047], [5.562, 2.706, 5.596], [3.74, 6.709, 11.515], [8.28, 10.356, 7.326], [6.078, 9.737, 15.026], [6.818, 10.139, 8.009], [4.544, 0.043, 5.206], [2.242, 2.711, 11.472], [3.597, 0.268, 12.491], [5.178, 7.18, 14.386], [9.662, 8.912, 9.423], [5.759, 1.071, 5.759], [3.595, 9.379, 7.357], [3.281, 6.245, 15.622], [6.78, 2.826, 10.049], [9.48, 6.137, 6.979], [4.614, 8.226, 16.78], [8.721, 3.647, 7.33], [3.735, 7.748, 5.347], [1.55, 9.574, 9.992], [0.486, 8.895, 5.723], [9.203, 1.989, 9.538], [8.311, 8.953, 11.557], [1.92, 6.02, 6.527], [4.563, 8.34, 8.161], [7.923, 1.13, 11.744], [1.916, 9.595, 5.278], [5.304, 5.007, 10.24], [0.292, 7.362, 5.153], [3.985, 7.738, 15.361], [7.772, 1.517, 10.173], [8.717, 0.44, 5.854], [3.476, 9.358, 5.728], [0.119, 4.393, 5.571], [10.071, 3.192, 6.565], [1.184, 3.028, 14.425], [9.642, 1.796, 5.853], [0.574, 0.648, 8.353], [2.108, 10.075, 12.634], [0.314, 8.152, 11.725], [4.482, 9.47, 12.042], [8.234, 5.179, 7.467], [8.456, 9.896, 13.829], [5.866, 0.78, 7.356], [6.961, 6.634, 22.19], [7.056, 1.632, 15.739], [5.213, 7.748, 21.899], [6.871, 8.175, 13.952], [6.96, 5.261, 23.662], [5.332, 5.014, 19.597], [1.714, 3.971, 23.29], [5.178, 0.8, 17.855], [3.463, 5.262, 23.661], [6.932, 0.828, 20.106], [8.713, 9.221, 23.286], [5.138, 0.89, 15.551], [1.715, 10.476, 21.703], [3.348, 9.173, 19.911], [8.75, 5.189, 19.454], [3.276, 0.982, 16.226], [3.461, 6.634, 22.187], [3.462, 10.511, 23.662], [10.462, 1.388, 22.186], [10.462, 5.264, 23.663], [3.463, 2.821, 23.716], [6.963, 8.071, 23.715], [10.662, 7.714, 17.961], [1.714, 5.225, 21.706], [10.403, 2.482, 18.194], [8.645, 6.538, 17.894], [5.252, 6.102, 17.95], [7.794, 9.263, 18.253], [7.513, 7.767, 15.867], [8.711, 5.226, 21.707], [8.713, 3.97, 23.289], [10.392, 6.417, 19.87], [10.463, 2.823, 23.714], [3.462, 8.07, 23.712], [5.213, 2.499, 21.899], [10.463, 8.074, 23.714], [10.418, 1.19, 20.013], [10.172, 9.204, 16.657], [10.748, 6.635, 16.167], [8.711, 10.475, 21.702], [9.064, 3.879, 17.331], [3.452, 1.183, 19.886], [1.949, 6.388, 17.983], [4.943, 2.991, 16.59], [8.712, 7.75, 21.898], [3.62, 6.337, 20.082], [7.038, 6.35, 20.006], [7.134, 3.073, 17.117], [1.589, 3.632, 17.544], [6.952, 3.89, 19.035], [8.721, 10.504, 19.544], [6.962, 1.385, 22.189], [2.941, 8.772, 14.802], [3.864, 3.748, 19.126], [10.462, 10.514, 23.655], [1.714, 9.221, 23.286], [5.212, 10.472, 21.705], [1.714, 2.502, 21.899], [6.788, 7.524, 17.841], [3.48, 2.105, 17.921], [5.213, 5.223, 21.704], [6.963, 2.821, 23.715], [6.963, 10.512, 23.661], [5.213, 9.218, 23.288], [1.941, 8.877, 17.899], [8.712, 2.502, 21.898], [3.462, 1.385, 22.19], [3.617, 7.707, 18.531], [1.712, 7.751, 21.897], [5.147, 10.37, 19.62], [10.462, 6.636, 22.19], [5.213, 3.97, 23.288], [1.519, 1.117, 18.029], [1.542, 10.192, 15.806], [1.366, 2.767, 12.814], [10.346, 9.162, 19.474], [8.244, 10.184, 16.147], [5.521, 8.493, 19.107], [1.625, 10.24, 19.544], [4.832, 4.69, 14.99], [7.967, 6.473, 13.568], [2.608, 3.731, 14.927], [10.239, 3.768, 19.668], [8.833, 5.68, 15.55], [0.642, 1.697, 15.142], [8.755, 1.287, 17.904], [7.352, 5.651, 11.668], [4.287, 1.002, 13.724], [6.912, 4.564, 15.851], [1.822, 4.836, 19.561], [1.637, 5.217, 16.175], [5.181, 4.738, 12.731], [10.703, 4.313, 14.808]]}, "notes_on_the_results": {"known_limit": "Where our DFT code holds a lanthanide's 4f shell in the core, it uses pslibrary's PAW files with an added f projector. That projector was set by agreement with VASP, so a repeat in VASP isn't wholly independent. "}, "run_times": ["melt and quench of 2 cells with the learned potential PET-MAD, 64 runs (165 atoms): 2,221 to 6,675 s each on 4 vCPUs (AMD EPYC, Intel Xeon).", "r²SCAN relaxation in our DFT code, 128 runs (165 atoms): 161 to 1,222 s each on 16 vCPUs (AMD EPYC, Intel Xeon).", "HSE06 single point in our DFT code, 4 runs (165 atoms): 526 to 1,057 s each on 16 vCPUs (AMD EPYC, Intel Xeon)."]}